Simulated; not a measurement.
{"formula": "CsScGeBr6", "space_group": "P312", "property": "relaxed structure and formation energy", "method": {"name": "r²SCAN+rVV10", "program": "dft"}, "notes": ["A learned potential took the relaxation's first steps, and DFT finished it. No distortion of lower symmetry was looked for, except any that an order of spins or orbitals brings, so the crystal may be unstable against one.", "The hull is built from a list of measured and predicted phases of these elements, in the same method. Most of those were relaxed by a learned potential and then loosely by DFT, which in a few left the potential's cell as it was.", "In our tests the cohesive energies of 22 transition metals missed by 0.4 eV per atom on average, and a compound carries its elements' errors in proportion.", "Our list of phases has no other structure of this formula, so none was compared.", "The gap of a halide in r²SCAN+rVV10 is typically 25 to 35% too narrow, by our tests."], "structure": {"cell": {"a": 7.011, "c": 8.038}, "sites": [["Cs", "1a", 0, 0, 0], ["Sc", "1d", "1/3", "2/3", 0.5], ["Ge", "1f", "2/3", "1/3", 0.5], ["Br", "6l", 0.0143, 0.3723, 0.6923]], "relaxed_in": "r²SCAN+rVV10", "before_relaxation": {"source": "a calculated one from the Alexandria database", "space_group": "P312", "cell": {"a": 7.185, "c": 8.115}, "sites": [["Cs", "1a", 0, 0, 0], ["Sc", "1d", "1/3", "2/3", 0.5], ["Ge", "1f", "2/3", "1/3", 0.5], ["Br", "6l", 0.0156, 0.3822, 0.6927]]}}, "values": {"formation_energy_eV_per_atom": -1.508, "energy_above_hull_meV_per_atom": 48, "cohesive_energy_eV_per_atom": 3.5, "band_gap_eV": 3.01, "gap_is_direct": false, "least_direct_gap_eV": 3.02, "density_g_per_cm3": 3.54, "volume_Å3_per_atom": 38.02, "magnetic_order": "none", "dimensions_of_bonding": 3, "is_polar": false, "nearest_neighbours_Å": {"Sc–Br": 2.65, "Ge–Br": 2.78, "Cs–Br": 3.56}, "neighbours": {"Cs": "6 Br at 3.56 Å [CsBr₆ octahedron, angles 77 to 105°]", "Sc": "6 Br at 2.65 Å [ScBr₆ octahedron, angles 86 to 95°]", "Ge": "6 Br at 2.78 Å [GeBr₆ octahedron, angles 81 to 95°]", "Br": "1 Sc at 2.65 Å, 1 Ge at 2.78 Å (Sc–Br–Ge 96°) and 1 Cs at 3.56 Å"}, "lowest_mixture_of_other_formulas": [{"formula": "CsGeBr3", "space_group": "R3m", "share_of_atoms": 0.556, "formation_energy_eV_per_atom": -1.239, "structure_is_from": "the Materials Project"}, {"formula": "ScBr3", "space_group": "R-3", "share_of_atoms": 0.444, "formation_energy_eV_per_atom": -1.954, "structure_is_by_analogy": true}], "energy_above_that_mixture_meV_per_atom": 48}, "notes_on_the_results": {"notes": ["Through its 6 Br, Sc shares edges with 3 Ge. Through its 6 Br, Ge shares edges with 3 Sc. That count leaves out Cs.", "The formation energy is relative to bcc Cs, hcp Sc (ferromagnetic in r²SCAN+rVV10, unlike the real metal; the moments lower that metal by about 40 meV per Sc atom), diamond Ge and solid Br₂.", "No moments survive from a start with parallel spins.", "The band gap is indirect, from a point near k = (0.37, −0.19, 0.48) to a point near k = (0.2, 0.2, 0). The least direct gap lies at a point near k = (0.19, 0.19, 0.49). Here k is in the reciprocal axes of the conventional cell."], "on_the_method": {"known_error": "On compounds with a large volume per atom in our tests, it missed measured formation enthalpies by 0.06 eV per atom and volumes by 1.7% on average. Its competing phases and elements may have used any of our builds. Put on one zero, their energies agreed within 0.13 meV per atom in nine of ten, but about one magnetic run in fifty ended in another state."}}, "run_times": {"relaxation_and_ground_state": ["The learned potential PET-MAD, first guess at the structure, which DFT may not use (9 atoms): 16 s on 4 vCPUs (AMD EPYC).", "r²SCAN+rVV10 single point (9 atoms, 48 k-points, spin-polarised): 20 s on 4 vCPUs (Intel Xeon).", "r²SCAN+rVV10 relaxation (9 atoms, 48 k-points, 7 steps): 29 s on 4 vCPUs (Intel Xeon).", "r²SCAN+rVV10 relaxation (9 atoms, 150 k-points, 2 steps): 7 s on 16 vCPUs (AMD EPYC).", "r²SCAN+rVV10 single point with band energies, 2 runs (9 atoms, 48 k-points): 16 s (bands at 40 k-points) and 46 s (bands at 42 k-points) on 4 vCPUs.", "Together these used 10 vCPU-minutes."]}}